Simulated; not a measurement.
{"formula": "YAuGe", "space_group": "P6_3mc", "property": "sound speeds, the Debye temperature, and rough estimates of the thermal conductivity", "method": {"name": "Christoffel's equation for sound, starting from the crystal as relaxed in BEEF-vdW", "program": "VASP 6.6.1", "run_in": "BEEF-vdW", "by_quantity": ["Debye temperature, longitudinal speed of sound, transverse speed of sound: BEEF-vdW, from the elastic constants"], "in_general": "The elastic constants, from strained cells in the ground state's own method, give the speeds and the Debye temperature. Cahill's model gives the conductivity of a glass, and Slack's formula a rough one for the crystal, with no scattering calculated and the anharmonicity guessed from Poisson's ratio. In our test on 51 measured crystals, with r²SCAN's elastic constants, Slack's was typically off by a factor of 2.6, either way. The ground state's own program gives the stresses. Our own scripts fit the elastic constants to them, and apply the published formulas."}, "values": {"longitudinal_sound_speed_of_a_polycrystal_in_km/s": 3.94, "shear_sound_speed_of_a_polycrystal_in_km/s": 2.15, "Debye_mean_of_the_sound_speeds_in_km/s": 2.4, "highest_sound_speed_in_any_direction_in_km/s": 4.09, "lowest_sound_speed_in_any_direction_in_km/s": 1.96, "acoustic_impedance_of_a_polycrystal_in_MRayl": 36.3, "Debye_temperature_from_the_elastic_constants_in_K": 256, "least_lattice_thermal_conductivity_at_300_K_by_Cahill's_model_in_W/(m_K)": 0.56, "lattice_thermal_conductivity_at_300_K_by_Slack's_formula_in_W/(m_K)": null}, "structure": {"cell": {"a": 4.506, "c": 7.355}, "sites": [["Y", "2a", 0, 0, 0], ["Au", "2b", "1/3", "2/3", 0.2145], ["Ge", "2b", "1/3", "2/3", 0.7929]], "relaxed_in": "BEEF-vdW", "starting_structure": "a measured one from the Crystallography Open Database"}, "notes_on_the_results": {"notes": ["Sound, from the elastic constants by VASP's BEEF-vdW: in a polycrystal 3.94 km/s lengthwise and 2.15 in shear, from a bulk modulus of 86.2 GPa, a shear modulus of 42.6 GPa and a density of 9.21 g/cm³. Its acoustic impedance is 36.3 MRayl.", "The three waves' speeds in km/s are 4.09, 2.36 and 1.96 along a; 3.53, 2.36 and 2.36 along c. Over all directions they range from 1.96 to 4.09.", "Debye temperature: 256 K, from a mean speed of 2.40 km/s, which is over the single crystal's directions and weights the slowest waves most.", "Cahill's model gives 0.56 W/(m K) at 300 K for the conductivity that its lattice would have as a glass, which is roughly the least that it could have.", "In BEEF-vdW it is a metal, whose electrons carry and scatter heat, so Slack's estimate is left out."]}, "run_times": {"this_calculation": ["The learned potential PET-OMat, finite-difference Hessian to precondition DFT's relaxation, 4 runs (6 atoms): 8 to 11 s each on 4 vCPUs (Intel Xeon), summing to 37 s.", "VASP, BEEF-vdW relaxation in a fixed cell for the elastic constants, 4 runs (6 atoms, 2,025 k-points): from 8.6 min (3 steps) to 78 min (6 steps) on 16 vCPUs, summing to 2.5 h.", "Together these used 40 vCPU-hours."]}}